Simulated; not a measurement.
{"formula": "YIrAl4", "space_group": "Pmma", "property": "relaxed structure and formation energy", "method": {"name": "r²SCAN", "program": "dft", "known_error": "On alloys and other crystals with few anions or none in our tests, it missed measured formation enthalpies by 0.05 eV per atom and volumes by 1.5% on average. Its competing phases and elements may have used any of our builds. Put on one zero, their energies agreed within 0.13 meV per atom in nine of ten, but about one magnetic run in fifty ended in another state."}, "notes": ["A learned potential took the relaxation's first steps, and DFT finished it. No distortion of lower symmetry was looked for, except any that an order of spins or orbitals brings, so the crystal may be unstable against one.", "The values with spin–orbit coupling rest on a further run, with no atom moved. All the others leave it out.", "The hull is built from a list of measured and predicted phases of these elements, in the same method. Most of those were relaxed by a learned potential and then loosely by DFT, which in a few left the potential's cell as it was.", "In our tests the cohesive energies of 22 transition metals missed by 0.4 eV per atom on average, and a compound carries its elements' errors in proportion.", "The states at the Fermi level are averaged over about 0.1 eV.", "A label such as Al1 counts that element's sites, in the structure's order.", "The formation energy is relative to hcp Y (ferromagnetic in r²SCAN, unlike the real metal; the moments lower that metal by about 40 meV per Y atom), fcc Ir and fcc Al.", "Our list of phases has no other structure of this formula, so none was compared."], "values": {"formation_energy_eV_per_atom": -0.737, "energy_above_hull_meV_per_atom": 99, "cohesive_energy_eV_per_atom": 5.01, "band_gap_eV": 0.0, "states_at_fermi_level_per_eV_per_atom": 0.25, "unenhanced_sommerfeld_coefficient_mJ_per_K2_per_mol_of_atoms": 0.59, "density_g_per_cm3": 5.95, "volume_Å3_per_atom": 18.1, "magnetic_order": "none", "formation_energy_with_spin_orbit_eV_per_atom": -0.731, "band_gap_with_spin_orbit_eV": 0.0, "states_at_fermi_level_with_spin_orbit_per_eV_per_atom": 0.25, "dimensions_of_bonding": 3, "is_polar": false, "nearest_neighbours_Å": {"Ir–Al": 2.37, "Y–Ir": 2.9}, "neighbours": {"Y": "1 Ir at 2.90 Å and 12 Al at 3.06 to 3.30 Å", "Ir": "8 Al (2 at 2.37, 4 at 2.61 and 2 at 2.64 Å) and 1 Y at 2.90 Å", "Al1": "2 Ir at 2.37 Å (180° apart), 8 Al (4 at 2.84 and 4 at 2.99 Å) and 2 Y at 3.23 Å [cuboctahedron]", "Al2": "2 Ir at 2.64 Å, 8 Al (2 at 2.82, 4 at 2.84 and 2 at 3.04 Å) and 2 Y at 3.06 Å [distorted cuboctahedron]", "Al3": "2 Ir at 2.61 Å, 6 Al at 2.79 to 3.04 Å and 4 Y (2 at 3.22 and 2 at 3.30 Å)"}, "lowest_mixture_of_other_formulas": [{"formula": "Y2Ir3Al9", "space_group": "Cmcm", "share_of_atoms": 0.778, "formation_energy_eV_per_atom": -0.941, "structure_is_from": "the Materials Project"}, {"formula": "YAl3", "space_group": "P6_3/mmc", "share_of_atoms": 0.222, "formation_energy_eV_per_atom": -0.468, "structure_is_from": "the Materials Project"}], "energy_above_that_mixture_meV_per_atom": 99}, "structure": {"cell": {"a": 7.76, "b": 4.092, "c": 6.841}, "sites": [["Y", "2e", 0.25, 0, 0.3769], ["Ir", "2e", 0.25, 0, 0.8002], ["Al", "2a", 0, 0, 0], ["Al", "2f", 0.25, 0.5, 0.0438], ["Al", "4j", 0.0643, 0.5, 0.6903]], "relaxed_in": "r²SCAN", "before_relaxation": {"source": "a calculated one from the Alexandria database", "space_group": "Pmma", "cell": {"a": 7.793, "b": 4.101, "c": 6.888}, "sites": [["Y", "2e", 0.25, 0, 0.3767], ["Ir", "2e", 0.25, 0, 0.7986], ["Al", "2a", 0, 0, 0], ["Al", "2f", 0.25, 0.5, 0.0452], ["Al", "4j", 0.0631, 0.5, 0.6886]]}}, "notes_on_the_results": {"notes": ["No lower state came from starting with parallel or opposed spins.", "Its electrons could fill whole bands, but these overlap the next by at least 0.88 eV."]}, "run_times": {"relaxation_and_ground_state": ["The learned potential PET-MAD, first guess at the structure, which DFT may not use (12 atoms): 8 s on 4 vCPUs (AMD EPYC).", "r²SCAN single point, 7 runs (12 atoms): from 12 s (192 k-points, light settings) to 30 s (160 k-points, spin-polarised, light settings) on 4 vCPUs (Intel Xeon), summing to 2.7 min.", "r²SCAN single point, 5 runs: from 9 s (12 atoms, 420 k-points) to 31 s (24 atoms, 80 k-points, spin-polarised, light settings) on 16 vCPUs (Intel Xeon), summing to 97 s.", "r²SCAN relaxation (12 atoms, 168 k-points, 5 steps): 7 s on 16 vCPUs (Intel Xeon).", "r²SCAN single point with band energies (12 atoms, 224 k-points, bands at 198 k-points): 13 s on 16 vCPUs (Intel Xeon).", "r²SCAN single point with density of states (12 atoms, 108 k-points, 864-point k-mesh for the density of states): 8 s on 16 vCPUs (Intel Xeon).", "r²SCAN+SOC single point with density of states (12 atoms, 108 k-points, 864-point k-mesh for the density of states): 36 s on 16 vCPUs (Intel Xeon).", "Together these used 54 vCPU-minutes."]}}